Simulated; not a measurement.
{"formula": "C10H16CaCuO10", "space_group": "P-1", "property": "refractive index and optical absorption", "method": {"name": "r²SCAN+rVV10 by independent particles, moved to HSE06's gap, without excitons, local fields, phonons or spin–orbit coupling", "program": "dft", "known_error": "We have no test on magnets, and in our tests on 54 other crystals with direct gaps over 1.2 eV, it missed the refractive index measured below the gap by 3% on average."}, "notes": ["In a magnet one shift for all transitions is crude, and those within an ion's own shell, which colour many such crystals, are missing. Local fields would lower the index and the absorption most for light polarised perpendicular to its layers. In our tests on four layered semiconductors, that index less the one within the layers was 0.2 to 0.6 too high, so a large birefringence may be half the real one, and a small one many times too small or of the wrong sign.", "The onsets share the error of HSE06's gap. In our tests on nine magnetic oxides of copper, HSE06's gap was always wider than the measured one, by 1.4 eV on average.", "The remaining notes are on the crystal's structure and ground state.", "r²SCAN binds monovalent Cu in oxides too weakly against divalent Cu and the metal, by about 0.1 eV for each Cu atom in our test against measurement. So it makes Cu₂O unstable against CuO and Cu, though the real one is stable.", "Without a U, the gap in r²SCAN+rVV10 of a compound with moments on an open d shell can be several times too narrow.", "r²SCAN+rVV10 can choose the wrong magnetic order, or give one to a crystal that really has none."], "caution": "Some of these results are doubtful; see the notes after them.", "values": {"refractive_index_at_long_wavelengths": 1.59, "electronic_permittivity": 2.53, "refractive_index_at_589_nm": 1.61, "refractive_index_at_589_nm_by_polarisation": {"perpendicular to the bc plane": 1.5, "at 39° from c": 1.61, "at 50° from b": 1.7}, "birefringence_at_long_wavelengths": 0.177, "birefringence_at_589_nm": 0.193, "abbe_number": 46, "onset_of_direct_absorption_at_1_per_μm_eV": 4.45, "onset_above_band_gap_eV": 0.27, "onset_of_direct_absorption_at_10_per_μm_eV": 4.98, "direct_absorption_at_589_nm_per_μm": 0, "efficiency_of_an_ideal_solar_cell_0.5_μm_thick_by_direct_absorption_percent": 0.0}, "structure": {"cell": {"a": 8.713, "b": 9.526, "c": 9.571, "alpha": 79.26, "beta": 67.62, "gamma": 74.51}, "sites": [["Ca", "2i", -0.0031, 0.2461, 0.2441], ["Cu", "2i", 0.1818, 0.1179, 0.7903], ["H", "2i", 0.1388, 0.8889, 0.4194], ["H", "2i", 0.1504, 0.9732, 0.5364], ["H", "2i", 0.1562, 0.5048, 0.0401], ["H", "2i", 0.1645, 0.3811, 0.953], ["H", "2i", 0.2414, 0.5247, 0.3698], ["H", "2i", 0.1815, 0.7025, 0.2021], ["H", "2i", 0.4254, 0.3996, 0.2717], ["H", "2i", 0.4367, 0.5117, 0.3933], ["H", "2i", 0.3792, 0.6154, 0.0767], ["H", "2i", 0.3724, 0.737, 0.1993], ["H", "2i", 0.4586, 0.1497, 0.6197], ["H", "2i", 0.4828, 0.9542, 0.8207], ["H", "2i", 0.4512, 0.1269, 0.023], ["H", "2i", 0.4467, 0.238, 0.1515], ["H", "2i", 0.4564, 0.8315, 0.5805], ["H", "2i", 0.4325, 0.7093, 0.4779], ["C", "2i", 0.2036, 0.2433, 0.491], ["C", "2i", 0.217, 0.4063, 0.659], ["C", "2i", 0.2131, 0.8146, 0.9073], ["C", "2i", 0.2071, 0.9866, 0.08], ["C", "2i", 0.3146, 0.3338, 0.5103], ["C", "2i", 0.3566, 0.4497, 0.378], ["C", "2i", 0.3004, 0.8432, 0.0076], ["C", "2i", 0.3087, 0.7166, 0.129], ["C", "2i", 0.4799, 0.2293, 0.5196], ["C", "2i", 0.482, 0.8603, 0.9059], ["O", "2i", 0.1446, 0.8768, 0.5202], ["O", "2i", 0.1601, 0.4007, 0.0514], ["O", "2i", 0.1644, 0.2685, 0.3763], ["O", "2i", 0.1757, 0.6946, 0.9214], ["O", "2i", 0.1718, 0.1037, -0.0039], ["O", "2i", 0.1696, 0.3227, 0.7827], ["O", "2i", 0.1592, 0.1398, 0.5951], ["O", "2i", 0.1881, 0.5406, 0.6572], ["O", "2i", 0.1819, 0.9144, 0.8047], ["O", "2i", 0.1707, 0.9926, 0.2176]], "relaxed_in": "r²SCAN+rVV10", "starting_structure": "a measured one from the Crystallography Open Database"}, "ground_state": {"method": "r²SCAN+rVV10", "program": "dft", "energy_above_hull_meV_per_atom": 120, "magnetic_order": "ferromagnetic", "kind_of_order_is_decided_in_this_method": false}, "notes_on_the_results": {"notes": ["Every transition is moved up by 1.94 eV, which makes the least direct gap 4.45 eV, as in HSE06. The band gap in HSE06 is 4.18 eV, and without a phonon or the flip of a spin nothing is absorbed between the two.", "The transition across r²SCAN+rVV10's least direct gap, at Γ, is weak: its Kane energy 2|p|²/m is 0.07 eV, as a mean over polarisations. That is summed over the 2 transitions within about 0.03 eV of the lowest. The first transition at that point whose mean Kane energy is 1 eV or more lies 2.95 eV higher.", "Some polarisation reaches 1 per μm at 4.45 eV, but from 6.21 to 6.55 eV none does, and only at 7.05 eV do they all. The first polarisation lies at 46° from b and the last nearly perpendicular to the bc plane, 83° apart. In between, the strongest absorption falls back to 0.00 per μm, at 4.70 eV.", "Up to 11 eV, the mean ε₂, smoothed by 0.1 eV, has peaks of 1.2 at 5.4 eV, 0.98 at 7.4 eV and 1.9 at 9.0 eV.", "A weaker band lies below the main absorption, and the onset at 1 per μm may be either's.", "The remaining notes are on the crystal's structure and ground state.", "The crystal's relaxation moved far from the starting structure.", "Its volume ends 6% smaller than in the measured structure from which it began. The calculation leaves out thermal and zero-point expansion.", "The magnetic order is undecided, since the lowest states are too close to rank with confidence."]}, "run_times": {"this_property": ["HSE06 single point with band energies (76 atoms, 12 k-points, bands at 7 k-points, spin-polarised): 3.7 min on 32 vCPUs (Intel Xeon).", "r²SCAN+rVV10 single point with independent-particle optics (76 atoms, 75 k-points, 332 bands, k·p interpolation between the k-points, spin-polarised): 4.5 min on 16 vCPUs (AMD EPYC).", "r²SCAN+rVV10 single point with independent-particle optics (76 atoms, 75 k-points, 1 k-point for the optics, 114 empty bands, spin-polarised): 4.5 min on 16 vCPUs (AMD EPYC).", "Together these used 4.4 vCPU-hours."]}}